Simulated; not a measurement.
{"formula": "SrSn3Br8", "space_group": "R-3m", "property": "relaxed structure and formation energy", "method": {"name": "r²SCAN+rVV10", "program": "dft", "known_error": "On layered crystals in our tests, it missed measured formation enthalpies by 0.08 eV per atom and volumes by 1.9% on average. Its competing phases and elements may have used any of our builds. Put on one zero, their energies agreed within 0.13 meV per atom in nine of ten, but about one magnetic run in fifty ended in another state."}, "notes": ["A learned potential took the relaxation's first steps, and DFT finished it. No distortion of lower symmetry was looked for, except any that an order of spins or orbitals brings, so the crystal may be unstable against one.", "The values with spin–orbit coupling rest on a further run, with no atom moved. All the others leave it out.", "The hull is built from a list of measured and predicted phases of these elements, in the same method. Most of those were relaxed by a learned potential and then loosely by DFT, which in a few left the potential's cell as it was.", "A label such as Br1 counts that element's sites, in the structure's order.", "Our list of phases has no other structure of this formula, so none was compared.", "The gap of a halide in r²SCAN+rVV10 is typically 25 to 35% too narrow, by our tests."], "structure": {"cell": {"a": 8.805, "c": 18.485}, "sites": [["Sr", "3a", 0, 0, 0], ["Sn", "9e", 0.5, 0, 0], ["Br", "6c", 0, 0, 0.2455], ["Br", "18h", 0.1642, 0.8358, 0.58]], "relaxed_in": "r²SCAN+rVV10", "before_relaxation": {"source": "a calculated one from the Alexandria database", "space_group": "R-3m", "cell": {"a": 8.916, "c": 20.625}, "sites": [["Sr", "3a", 0, 0, 0], ["Sn", "9e", 0.5, 0, 0], ["Br", "6c", 0, 0, 0.2543], ["Br", "18h", 0.1644, 0.8356, 0.5882]]}}, "values": {"formation_energy_eV_per_atom": -1.178, "energy_above_hull_meV_per_atom": 52, "cohesive_energy_eV_per_atom": 3.19, "band_gap_eV": 2.42, "gap_is_direct": false, "least_direct_gap_eV": 2.65, "density_g_per_cm3": 4.35, "volume_Å3_per_atom": 34.47, "magnetic_order": "none", "formation_energy_with_spin_orbit_eV_per_atom": -1.168, "band_gap_with_spin_orbit_eV": 2.37, "least_direct_gap_with_spin_orbit_eV": 2.59, "dimensions_of_bonding": 2, "is_polar": false, "nearest_neighbours_Å": {"Sn–Br": 2.99, "Sr–Br": 3.04}, "neighbours": {"Sr": "6 Br at 3.04 Å [SrBr₆ octahedron, angles 85 to 95°]", "Sn": "6 Br (4 at 2.99 and 2 at 3.02 Å) [SnBr₆ octahedron, angles 86 to 94°]", "Br1": "3 Sn at 3.02 Å", "Br2": "2 Sn at 2.99 Å and 1 Sr at 3.04 Å"}, "lowest_mixture_of_other_formulas": [{"formula": "SnBr2", "space_group": "Pnma", "share_of_atoms": 0.75, "formation_energy_eV_per_atom": -0.832, "structure_is_from": "the Materials Project"}, {"formula": "SrBr2", "space_group": "P4/n", "share_of_atoms": 0.25, "formation_energy_eV_per_atom": -2.424, "structure_is_from": "the Materials Project"}], "energy_above_that_mixture_meV_per_atom": 52}, "notes_on_the_results": {"notes": ["Through its 6 Br, Sr shares edges with 6 Sn. Through its 6 Br, Sn shares edges with 2 Sr and 4 Sn.", "The strongest bonds, judged by their lengths, form layers, and the shortest contact between those is Br–Br at 3.88 Å.", "The formation energy is relative to fcc Sr (ferromagnetic in r²SCAN+rVV10, unlike the real metal; the moments lower that metal by about 8 meV per Sr atom), grey Sn and solid Br₂.", "No moments survive from a start with parallel spins.", "The band gap is indirect, from the zone-boundary point k = (0, 0.5, 1) to the zone-boundary point k = (0, 0, 1.5). The least direct gap lies at the zone-boundary point k = (0, 0, 1.5). Here k is in the reciprocal axes of the conventional cell."]}, "run_times": {"relaxation_and_ground_state": ["The learned potential PET-MAD, first guess at the structure, which DFT may not use (12 atoms): 9 s on 4 vCPUs (AMD EPYC).", "r²SCAN+rVV10 single point, 2 runs (12 atoms, 3×3×3 k-mesh): 5 s and 7 s (spin-polarised) on 4 vCPUs (AMD EPYC).", "r²SCAN+rVV10 relaxation (12 atoms, 3×3×3 k-mesh, 6 steps): 12 s on 4 vCPUs (Intel Xeon).", "r²SCAN+rVV10 relaxation (12 atoms, 98 k-points, 2 steps): 8 s on 16 vCPUs (Intel Xeon).", "r²SCAN+rVV10 single point with band energies, 2 runs (12 atoms, 3×3×3 k-mesh): 8 s (bands at 43 k-points) and 10 s (bands at 31 k-points) on 16 vCPUs (Intel Xeon).", "r²SCAN+rVV10+SOC single point with band energies (12 atoms, 3×3×3 k-mesh, bands at 8 k-points): 17 s on 16 vCPUs (Intel Xeon).", "Together these used 14 vCPU-minutes."]}}